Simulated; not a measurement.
{"formula": "CoCu14Al", "space_group": "Amm2", "property": "Bader charges", "method": {"name": "r²SCAN, with Bader's analysis of the density", "program": "our DFT code", "known_error": "In our tests on over 100 crystals, our DFT code's and VASP's mean charges of an element differed by 0.01 e in the median, and by about 0.3 e at most, in perchlorates, where our DFT code's match a calculation with all the electrons."}, "notes": ["Sites are numbered by element in the order of the structure's list, and are given only where an element's atoms differ by 0.05 e or more.", "A Bader charge is not an oxidation state: in a salt it's usually smaller, and in an alloy it also counts how the atoms share the space.", "Our own script averages the atoms' charges, and gives any maximum of the density on a bond between two like atoms of a non-metal or metalloid to those atoms.", "Electrons between the atoms, as in an electride, count as an atom's unless the density has a maximum there.", "The remaining notes are on the crystal's structure and ground state.", "r²SCAN puts the magnetic metals Cr, Fe and Co too low in energy beside many of their compounds, so one that has been made can seem unstable, most of all where that element is among its competing phases.", "r²SCAN can give a metal moments that are too large, or that the real one lacks, and can choose the wrong order."], "caution": "The crystal's structure or ground state is in some doubt; see the notes after the results.", "values": {"mean_charges_e": {"Co": -0.3, "Cu": -0.1, "Al": 1.72}, "charges_of_unlike_sites_e": {"Cu1": -0.01, "Cu2": -0.02, "Cu3": 0.0, "Cu4": -0.1, "Cu5": -0.31, "Cu6": 0.0, "Cu7": -0.14}, "mean_basin_volumes_Å3": {"Co": 12.9, "Cu": 11.8, "Al": 6.5}}, "structure": {"cell": {"a": 8.331, "b": 5.044, "c": 8.803}, "sites": [["Co", "2a", 0, 0, 0], ["Cu", "2b", 0.5, 0, 0.1661], ["Cu", "2b", 0.5, 0, 0.6652], ["Cu", "4c", 0.2512, 0, 0.8317], ["Cu", "4c", 0.2502, 0, 0.3311], ["Cu", "4d", 0, 0.2501, 0.2485], ["Cu", "4e", 0.5, 0.2491, 0.4158], ["Cu", "8f", 0.2514, 0.2485, 0.0815], ["Al", "2a", 0, 0, 0.499]], "relaxed_in": "r²SCAN", "starting_structure": "a guess, made by putting other elements into a known structure and scaling its cell"}, "ground_state": {"method": "r²SCAN", "program": "our DFT code", "energy_above_hull_meV_per_atom": 53, "magnetic_order": "antiferromagnetic", "kind_of_order_is_decided_in_this_method": false}, "notes_on_the_results": {"notes": ["The remaining notes are on the crystal's structure and ground state.", "The magnetic order is undecided, since the lowest states are too close to rank with confidence."]}, "run_times": {"this_property": ["Our DFT code, r²SCAN single point with Bader charges (32 atoms, 600 k-points, spin-polarised): 17 min on 32 vCPUs (Intel Xeon)."]}}